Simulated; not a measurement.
{"formula": "Y3O4Cl", "space_group": "Cmcm", "property": "infrared spectrum", "method": {"name": "r²SCAN, from the harmonic vibrations at Γ and the Born charges", "program": "dft", "known_error": "In our tests of r²SCAN on 200 measured infrared and Raman lines of 41 crystals, half of the frequencies were within 1.6% and nine in ten within 7%, soft ones worst, but no intensity was compared with a measurement."}, "notes": ["By symmetry, the optical modes are 7Ag + 5B1g + 2B2g + 7B3g, seen in Raman spectra alone; 8B1u + 8B2u + 5B3u, seen in infrared spectra alone; and 3Au, seen in neither.", "Only a few kinds of bond are examined in naming a mode's motion, so it may also stretch others.", "The lines are at their harmonic, transverse frequencies. Stability away from Γ wasn't calculated. Intensities are areas, averaged over directions and for a mole of the formula as it's written. A relative one has the largest as 100, and is null where symmetry forbids the line. Brackets give the direction of the field that is absorbed. Only the main shares of the kinetic energy are given.", "The remaining notes are on the crystal's structure and ground state.", "The gap in r²SCAN is typically 20 to 30% too narrow, by our tests."], "caution": "Some of these results are doubtful; see the notes after them.", "structure": {"cell": {"a": 4.025, "b": 11.62, "c": 11.602}, "sites": [["Y", "4c", 0, 0.3763, 0.25], ["Y", "8f", 0, 0.3204, 0.6013], ["O", "4c", 0, 0.5611, 0.25], ["O", "4c", 0, 0.8022, 0.25], ["O", "8f", 0, 0.267, 0.0886], ["Cl", "4a", 0, 0, 0]], "relaxed_in": "r²SCAN", "starting_structure": "a calculated one from the Materials Cloud three-dimensional crystals database, as copied in the data set Massive Atomic Diversity"}, "values": {"infrared_active_lines": 21, "strongest_line_cm-1": 390, "its_intensity_km_per_mol": 1689, "total_intensity_km_per_mol": 5895, "highest_polar_longitudinal_frequency_cm-1": 647, "lines": [{"frequency_cm-1": 48, "symmetry": "B1u (∥ c)", "relative_intensity": 2, "raman_active": false, "kinetic_energy": "Cl 55%, Y 35%"}, {"frequency_cm-1": 53, "symmetry": "B3u (∥ a)", "relative_intensity": 8, "raman_active": false, "kinetic_energy": "Cl 84%"}, {"frequency_cm-1": 66, "symmetry": "Au", "relative_intensity": null, "raman_active": false, "kinetic_energy": "Cl 99%"}, {"frequency_cm-1": 82, "symmetry": "Ag", "relative_intensity": null, "raman_active": true, "kinetic_energy": "Y 84%, O 16%"}, {"frequency_cm-1": 98, "symmetry": "B2u (∥ b)", "relative_intensity": 0, "raman_active": false, "kinetic_energy": "Cl 95%"}, {"frequency_cm-1": 101, "symmetry": "B1g", "relative_intensity": null, "raman_active": true, "kinetic_energy": "Y 87%"}, {"frequency_cm-1": 108, "symmetry": "Au", "relative_intensity": null, "raman_active": false, "kinetic_energy": "Y 93%"}, {"frequency_cm-1": 120, "symmetry": "B1u (∥ c)", "relative_intensity": 3, "raman_active": false, "kinetic_energy": "Cl 61%, Y 31%"}, {"frequency_cm-1": 144, "symmetry": "B1u (∥ c)", "relative_intensity": 0, "raman_active": false, "kinetic_energy": "Cl 65%, Y 33%"}, {"frequency_cm-1": 145, "symmetry": "B3g", "relative_intensity": null, "raman_active": true, "kinetic_energy": "Y 87%"}, {"frequency_cm-1": 145, "symmetry": "B2u (∥ b)", "relative_intensity": 9, "raman_active": false, "kinetic_energy": "Cl 87%"}, {"frequency_cm-1": 154, "symmetry": "B2g", "relative_intensity": null, "raman_active": true, "kinetic_energy": "Y 98%"}, {"frequency_cm-1": 161, "symmetry": "B3u (∥ a)", "relative_intensity": 0, "raman_active": false, "kinetic_energy": "Y 82%, O 16%"}, {"frequency_cm-1": 164, "symmetry": "B1g", "relative_intensity": null, "raman_active": true, "kinetic_energy": "Y 56%, O 44%"}, {"frequency_cm-1": 170, "symmetry": "B3g", "relative_intensity": null, "raman_active": true, "kinetic_energy": "Y 98%"}, {"frequency_cm-1": 186, "symmetry": "B3u (∥ a)", "relative_intensity": 2, "raman_active": false, "kinetic_energy": "O 81%, Y 15%"}, {"frequency_cm-1": 192, "symmetry": "B1g", "relative_intensity": null, "raman_active": true, "kinetic_energy": "O 56%, Y 44%"}, {"frequency_cm-1": 210, "symmetry": "B1u (∥ c)", "relative_intensity": 0, "raman_active": false, "kinetic_energy": "Y 97%"}, {"frequency_cm-1": 210, "symmetry": "B3g", "relative_intensity": null, "raman_active": true, "kinetic_energy": "Y 88%"}, {"frequency_cm-1": 213, "symmetry": "B2u (∥ b)", "relative_intensity": 0, "raman_active": false, "kinetic_energy": "Y 80%, O 17%"}, {"frequency_cm-1": 259, "symmetry": "Ag", "relative_intensity": null, "raman_active": true, "kinetic_energy": "Y 98%"}, {"frequency_cm-1": 265, "symmetry": "B2u (∥ b)", "relative_intensity": 0, "raman_active": false, "kinetic_energy": "Y 95%"}, {"frequency_cm-1": 298, "symmetry": "Ag", "relative_intensity": null, "raman_active": true, "kinetic_energy": "Y 92%"}, {"frequency_cm-1": 329, "symmetry": "B3g", "relative_intensity": null, "raman_active": true, "kinetic_energy": "O 92%"}, {"frequency_cm-1": 334, "symmetry": "Ag", "relative_intensity": null, "raman_active": true, "kinetic_energy": "O 93%"}, {"frequency_cm-1": 363, "symmetry": "B1u (∥ c)", "relative_intensity": 70, "raman_active": false, "kinetic_energy": "O 88%", "motion": "stretches Y–O"}, {"frequency_cm-1": 367, "symmetry": "B3g", "relative_intensity": null, "raman_active": true, "kinetic_energy": "O 96%", "motion": "stretches Y–O"}, {"frequency_cm-1": 371, "symmetry": "B1u (∥ c)", "relative_intensity": 12, "raman_active": false, "kinetic_energy": "O 83%", "motion": "stretches Y–O"}, {"frequency_cm-1": 372, "symmetry": "B2u (∥ b)", "relative_intensity": 1, "raman_active": false, "kinetic_energy": "O 89%"}, {"frequency_cm-1": 390, "symmetry": "B3u (∥ a)", "relative_intensity": 100, "raman_active": false, "kinetic_energy": "O 86%", "motion": "stretches Y–O"}, {"frequency_cm-1": 412, "symmetry": "Au", "relative_intensity": null, "raman_active": false, "kinetic_energy": "O 93%", "motion": "stretches Y–O"}, {"frequency_cm-1": 417, "symmetry": "B1u (∥ c)", "relative_intensity": 38, "raman_active": false, "kinetic_energy": "O 93%", "motion": "stretches Y–O"}, {"frequency_cm-1": 434, "symmetry": "B1g", "relative_intensity": null, "raman_active": true, "kinetic_energy": "O 91%", "motion": "stretches Y–O"}, {"frequency_cm-1": 436, "symmetry": "Ag", "relative_intensity": null, "raman_active": true, "kinetic_energy": "O 84%, Y 16%", "motion": "stretches Y–O"}, {"frequency_cm-1": 448, "symmetry": "B2u (∥ b)", "relative_intensity": 83, "raman_active": false, "kinetic_energy": "O 82%, Y 17%", "motion": "stretches Y–O"}, {"frequency_cm-1": 463, "symmetry": "B2g", "relative_intensity": null, "raman_active": true, "kinetic_energy": "O 98%", "motion": "stretches Y–O"}, {"frequency_cm-1": 492, "symmetry": "Ag", "relative_intensity": null, "raman_active": true, "kinetic_energy": "O 98%", "motion": "stretches Y–O"}, {"frequency_cm-1": 494, "symmetry": "B3g", "relative_intensity": null, "raman_active": true, "kinetic_energy": "O 98%", "motion": "stretches Y–O"}, {"frequency_cm-1": 508, "symmetry": "B1u (∥ c)", "relative_intensity": 0, "raman_active": false, "kinetic_energy": "O 100%", "motion": "stretches Y–O"}, {"frequency_cm-1": 549, "symmetry": "B3u (∥ a)", "relative_intensity": 8, "raman_active": false, "kinetic_energy": "O 95%", "motion": "stretches Y–O"}, {"frequency_cm-1": 550, "symmetry": "B2u (∥ b)", "relative_intensity": 1, "raman_active": false, "kinetic_energy": "O 89%", "motion": "stretches Y–O"}, {"frequency_cm-1": 555, "symmetry": "B1g", "relative_intensity": null, "raman_active": true, "kinetic_energy": "O 96%", "motion": "stretches Y–O"}, {"frequency_cm-1": 587, "symmetry": "B3g", "relative_intensity": null, "raman_active": true, "kinetic_energy": "O 87%", "motion": "stretches Y–O"}, {"frequency_cm-1": 593, "symmetry": "B2u (∥ b)", "relative_intensity": 9, "raman_active": false, "kinetic_energy": "O 97%", "motion": "stretches Y–O"}, {"frequency_cm-1": 607, "symmetry": "Ag", "relative_intensity": null, "raman_active": true, "kinetic_energy": "O 99%", "motion": "stretches Y–O"}]}, "ground_state": {"method": "r²SCAN", "program": "dft", "energy_above_hull_meV_per_atom": 13, "magnetic_order": "none"}, "notes_on_the_results": {"notes": ["The second strongest line, at 448 cm⁻¹, is 83% as strong as the strongest, so a small error could make them change places.", "The Born charges, as means over directions and each element's atoms, are 3.64 for Y, −2.39 for O and −1.34 for Cl. A line's dipole needn't follow from the mean Born charges, since their principal values run from −3.36 to −1.22 for O and from −1.54 to −0.97 for Cl."]}, "run_times": {"this_property": ["r²SCAN DFPT Γ-point phonons, permittivity and Born charges with their ground state (16 atoms, 40 k-points, further k-points of its own for the field's response): 2.9 min on 4 vCPUs (Intel Xeon Platinum 8124M)."]}}